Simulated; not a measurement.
{"formula": "ZnMnF4", "space_group": "P2_1/c", "property": "relaxed structure and formation energy", "method": {"name": "r²SCAN+U (U = 1.7 eV on Mn)", "program": "dft", "known_error": "On oxides and halides with a U in our tests, it missed measured formation enthalpies by 0.03 eV per atom and volumes by 1% on average. Its competing phases and elements may have used any of our builds. Put on one zero, their energies agreed within 0.13 meV per atom in nine of ten, but about one magnetic run in fifty ended in another state."}, "notes": ["A learned potential took the relaxation's first steps, and DFT finished it. No distortion of lower symmetry was looked for, except any that an order of spins or orbitals brings, so the crystal may be unstable against one.", "The hull is built from a list of measured and predicted phases of these elements, in the same method. Most of those were relaxed by a learned potential and then loosely by DFT, which in a few left the potential's cell as it was.", "The energies of the metals with a U, and of O₂, F₂ and Cl₂, each have a shift that is fitted to measured formation enthalpies.", "In our tests on fluorides of Cr and Co, the method favoured the metal's higher valence by about 0.2 eV per metal atom, which bears on the energy above the hull.", "A label such as F1 counts that element's sites, in the structure's order.", "The formation energy is relative to hcp Zn, Mn's fitted energy and F₂'s fitted energy.", "Its gap is called direct or indirect in the zone of the magnetic cell, which is twice as large as the crystal's primitive cell and folds its bands.", "In our tests on five chlorides and bromides, the gap in r²SCAN with a U was up to 1.5 eV too narrow. We have tested no fluoride, whose gap may be several eV too narrow.", "r²SCAN+U can choose the wrong magnetic order, or give one to a crystal that really has none."], "structure": {"cell": {"a": 5.746, "b": 4.818, "c": 5.751, "beta": 111.73}, "sites": [["Zn", "2a", 0, 0, 0], ["Mn", "2d", 0.5, 0, 0.5], ["F", "4e", 0.1423, 0.2031, 0.3387], ["F", "4e", 0.3416, 0.6808, 0.6387]], "relaxed_in": "r²SCAN+U (U = 1.7 eV on Mn)", "before_relaxation": {"source": "a calculated one from the Alexandria database", "space_group": "P2_1/c", "cell": {"a": 5.859, "b": 4.884, "c": 5.869, "beta": 112.25}, "sites": [["Zn", "2a", 0, 0, 0], ["Mn", "2d", 0.5, 0, 0.5], ["F", "4e", 0.1458, 0.2049, 0.3387], ["F", "4e", 0.341, 0.6855, 0.6428]]}}, "values": {"formation_energy_eV_per_atom": -2.776, "energy_above_hull_meV_per_atom": 3, "band_gap_eV": 3.26, "gap_is_direct": true, "least_direct_gap_eV": 3.26, "density_g_per_cm3": 4.41, "volume_Å3_per_atom": 12.33, "magnetic_order": "antiferromagnetic", "kind_of_order_is_decided_in_this_method": true, "net_moment_μB_per_formula_unit": 0.0, "dimensions_of_bonding": 3, "is_polar": false, "nearest_neighbours_Å": {"Zn–F": 2.02, "Mn–F": 2.09}, "neighbours": {"Zn": "6 F (2 at 2.02, 2 at 2.03 and 2 at 2.06 Å) [ZnF₆ octahedron, angles 81 to 99°]", "Mn": "6 F (2 at 2.09, 2 at 2.12 and 2 at 2.15 Å) [MnF₆ octahedron, angles 77 to 103°]", "F1": "2 Zn at 2.03 and 2.06 Å and 1 Mn at 2.15 Å", "F2": "1 Zn at 2.02 Å and 2 Mn at 2.09 and 2.12 Å"}, "shortest_distances_of_other_pairs_Å": {"Zn–Mn": 3.23, "Zn–Zn": 3.75, "Mn–Mn": 3.75}, "lowest_mixture_of_other_formulas": [{"formula": "MnF2", "space_group": "P4_2/mnm", "share_of_atoms": 0.5, "formation_energy_eV_per_atom": -2.953, "structure_is_from": "the Materials Project"}, {"formula": "ZnF2", "space_group": "P4_2/mnm", "share_of_atoms": 0.5, "formation_energy_eV_per_atom": -2.605, "structure_is_from": "the Materials Project"}], "energy_above_that_mixture_meV_per_atom": 3}, "notes_on_the_results": {"notes": ["Through its 6 F, Zn shares edges with 2 Mn, and corners with 4 Zn (Zn–F–Zn 133°) and 4 Mn. Through its 6 F, Mn shares edges with 2 Zn, and corners with 4 Zn and 4 Mn (Mn–F–Mn 126°).", "Another structure of this formula, one from the Materials Project in space group Cc, lies 46 meV per atom above the crystal.", "The relaxed crystal is itself among the listed phases, one from Alexandria.", "Occupations of the d shells' natural orbitals, out of 1 for each spin, with U = 1.7 eV on Mn: Mn, majority 1.00 × 3, 0.99 × 2 and minority 0.07 × 2, 0.03, 0.02 × 2."]}, "run_times": {"relaxation_and_ground_state": ["The learned potential PET-OMat, first guess at the structure, which DFT may not use (12 atoms): 10 s on 4 vCPUs (AMD EPYC).", "r²SCAN+U single point, 11 runs (spin-polarised): from 11 s (12 atoms, 64 k-points, light settings) to 24 s (24 atoms, 32 k-points, light settings) on 4 vCPUs (AMD EPYC), summing to 3.1 min.", "r²SCAN+U single point, 5 runs (spin-polarised): from 6 s (24 atoms, 32 k-points, light settings) to 12 s (24 atoms, 128 k-points) on 16 vCPUs (AMD EPYC), summing to 43 s.", "r²SCAN+U relaxation (12 atoms, 64 k-points, spin-polarised, 6 steps): 11 s on 16 vCPUs (AMD EPYC).", "r²SCAN+U single point with band energies, 2 runs (24 atoms, 128 k-points, spin-polarised): 19 s (bands at 20 k-points) and 25 s (bands at 93 k-points) on 16 vCPUs (AMD EPYC).", "Together these used 39 vCPU-minutes."]}}